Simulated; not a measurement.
{"formula": "Eu3Rh4Al12", "space_group": "P6_3/mmc", "property": "orbital make-up of the electronic states", "method": {"name": "r²SCAN, with Löwdin's projections of the states", "program": "our DFT code", "known_error": "In our tests on 61 crystals, our DFT code and VASP agreed within 0.05 eV on a centre and 1 point on a share nine times in ten, but another choice of orbitals often changes a share by 10 to 60% of itself, and typically moves a centre by 0.1 eV, or by 0.3 for an early metal's d and 0.7 for a metal's p."}, "notes": ["Our DFT code projects the states on free atoms' orbitals, made orthogonal by Löwdin's method, and our own script averages over energy, so counts and shares are approximate.", "A shell's centre is the mean energy of the middle 80% of its filled states, over all its element's atoms, and its marks are the means around their 10% and 90% points. Its count includes its share of the bonds, so a formally empty shell has one too.", "Energies are from the Fermi level, and states are counted down to −12 eV, or −17 for Eu 5d and Al 3p. A shell may have gaps between its marks, so its centre is a mean and needn't be a level. Weight in a distant band can pull a mark far out, and the centre too.", "Densities of states are of both spins, and are converged to about 5%, except beside narrow peaks and in dips. Those at the Fermi level are averaged over about 0.1 eV, so beside a steep edge they take in its tail.", "The rest of the states lies in shells that aren't named, such as most elements' outer s, or in no orbital, as between the atoms. Most metals' empty p shells aren't projected on, so their neighbours' counts and shares take in part of that weight.", "The d shell of Eu is wide enough to take in part of the neighbours' states, so its weight in the filled states and at the Fermi level can be too high.", "These states are calculated without spin–orbit coupling, which would split Eu 4f.", "The remaining notes are on the crystal's structure and ground state.", "r²SCAN puts Eu's filled 4f levels too high, which narrows the gap of a compound of divalent Eu or closes it, and its volume can be 5% too small.", "r²SCAN can choose the wrong magnetic order in a metal."], "caution": "The crystal's structure or ground state is in some doubt; see the notes after the results.", "values": {"filled_shells": {"Eu 5d": {"electrons_per_atom": 2.1, "centre_eV": -2.76, "lower_mark_eV": -6.6, "upper_mark_eV": -0.4}, "Eu 4f": {"electrons_per_atom": 6.8, "centre_eV": -0.33, "lower_mark_eV": -0.6, "upper_mark_eV": -0.2}, "Rh 4d": {"electrons_per_atom": 8.4, "centre_eV": -3.04, "lower_mark_eV": -4.8, "upper_mark_eV": -1.5}, "Al 3p": {"electrons_per_atom": 2.0, "centre_eV": -3.52, "lower_mark_eV": -7.4, "upper_mark_eV": -0.8}}, "states_at_the_fermi_level_per_eV_per_atom": 0.52, "mean_states_per_eV_per_atom_in_ranges_from_the_fermi_level": {"−1.5 to 0 eV": 1.12, "−0.3 to 0 eV": 2.02, "0 to 0.3 eV": 0.37, "0 to 1.5 eV": 0.29}, "shares_at_the_fermi_level_percent": {"Eu 4f": 45, "Al 3p": 24, "Eu 5d": 15, "Rh 4d": 11, "the rest": 5}, "states_at_the_fermi_level_per_eV_per_atom_of_its_element": {"Eu 5d": 0.49, "Eu 4f": 1.49, "Rh 4d": 0.27, "Al 3p": 0.2}}, "structure": {"cell": {"a": 8.845, "c": 9.612}, "sites": [["Eu", "6h", 0.1935, 0.387, 0.25], ["Rh", "2a", 0, 0, 0], ["Rh", "6g", 0.5, 0, 0], ["Al", "2b", 0, 0, 0.25], ["Al", "4f", "1/3", "2/3", 0.0047], ["Al", "6h", 0.5628, 0.1256, 0.25], ["Al", "12k", 0.1626, 0.3252, 0.5774]], "relaxed_in": "r²SCAN", "starting_structure": "a measured one from the Crystallography Open Database"}, "ground_state": {"method": "r²SCAN", "program": "our DFT code", "energy_above_hull_meV_per_atom": 0, "magnetic_order": "ferromagnetic", "kind_of_order_is_decided_in_this_method": false}, "notes_on_the_results": {"notes": ["Within 1.5 eV of the Fermi level the density of states, per eV and atom and averaged over about 0.1 eV, is highest (3.66) at −0.30 eV. It stays above half of that from −0.47 to −0.18 eV. Within 1.5 eV of the Fermi level it is lowest (0.088) at +0.55 eV.", "The remaining notes are on the crystal's structure and ground state.", "The magnetic order is undecided, since the lowest states are too close to rank with confidence."]}, "run_times": {"this_property": ["Our DFT code, r²SCAN single point with density of states (38 atoms, 100 k-points, 567-point k-mesh for the density of states, spin-polarised): 3.0 min on 16 vCPUs (AMD EPYC)."]}}